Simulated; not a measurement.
{"material": "amorphous Co₆₇Hf₂₀Nb₁₃", "nominal_atomic_percent": {"Co": 67.0, "Hf": 20.0, "Nb": 13.0}, "how_its_cells_were_made": "The learned potential PET-OMat-S 1.0 cooled 4 melts of about 100 atoms (starting temperature 1900 to 2200 K) at 15 to 17 K/ps, with its pressure corrected to DFT's, to 45% of their starting temperature, and then to 300 K in a few ps. VASP, in r²SCAN at one k-point, with collinear spin from a ferromagnetic start, then relaxed each glass's atoms and volume at 0 K. So fast a quench leaves more disorder than a real glass has, and the composition may really crystallise or unmix.", "cell": "Number 3 of 4. One cell's values scatter about the glass's.", "atoms_in_the_cell": {"Co": 67, "Hf": 20, "Nb": 13}, "structure": {"method": "A learned potential's quench, relaxed in r²SCAN by VASP.", "cubic_cell_side_angstrom": 11.117, "positions_angstrom": {"Co": [[3.27, 2.47, 3.7], [5.06, 7.62, 9.91], [3.35, 3.91, 11.01], [7.24, 1.43, 10.17], [9.51, 6.15, 2.99], [6.1, 7.35, 1.02], [0.01, 10.37, 4.8], [8.63, 9.82, 6.58], [10.06, 3.9, 8.8], [8.28, 2.54, 7.88], [2.97, 1.73, 10.54], [4.96, 0.55, 10.37], [3.65, 0.75, 8.29], [9.74, 5.2, 5.11], [9.87, 0.85, 6.27], [4.55, 9.74, 8.98], [1.59, 4.94, 7.29], [0.77, 5.05, 9.47], [7.1, 7.87, 5.24], [7.25, 6.97, 9.56], [3.86, 7.89, 7.6], [6.07, 0.45, 1.26], [8.71, 0.25, 0.74], [4.5, 2.16, 1.73], [7.74, 9.56, 1.84], [9.79, 9.43, 10.94], [7.79, 7.64, 3.06], [1.66, 5.14, 0.8], [3.02, 6.36, 6.13], [2.44, 4.92, 3.05], [4.49, 9.43, 0.31], [2.35, 9.8, 7.92], [4.88, 0.61, 3.92], [0.8, 1.92, 4.19], [10.56, 5.86, 7.38], [5.71, 6.16, 6.22], [3.24, 7.05, 3.74], [2.7, 10.54, 10.22], [6.25, 3.7, 6.35], [7.36, 5.09, 1.7], [0.8, 0.13, 2.67], [8.36, 3.12, 5.51], [2.15, 9.17, 2.93], [0.51, 9.49, 9.49], [5.44, 5.4, 10.79], [8.29, 9.71, 4.28], [7.08, 0.23, 3.25], [2.62, 0.07, 4.26], [10.76, 1.9, 8.27], [5.73, 5.62, 8.38], [0.21, 4.15, 3.45], [10.49, 2.18, 1.83], [5.71, 3.02, 0.07], [1.23, 0.58, 8.91], [9.65, 5.99, 9.69], [11.08, 9.89, 7.15], [2.1, 3.67, 5.4], [5.56, 6.77, 3.21], [4.71, 7.95, 5.29], [3.98, 4.43, 7.09], [6.34, 0.11, 8.31], [9.02, 3.74, 3.3], [9.5, 2.28, 10.48], [0.9, 5.88, 5.2], [0.75, 2.96, 10.51], [2.72, 8.29, 9.84], [1.42, 9.23, 0.75]], "Hf": [[5.23, 9.29, 3.1], [9.98, 7.75, 5.37], [4.38, 10.29, 6.19], [7.75, 4.37, 10.14], [8.14, 5.41, 7.22], [10.25, 9.37, 2.4], [5.4, 2.82, 8.7], [8.68, 7.21, 0.59], [6.92, 9.65, 10.51], [0.78, 6.85, 2.74], [3.27, 5.78, 9.23], [7.13, 0.84, 6.03], [9.12, 0.1, 8.85], [9.39, 1.16, 3.78], [10.27, 4.56, 0.88], [6.48, 8.46, 7.63], [9.39, 8.13, 8.57], [3.19, 0.07, 1.63], [3.41, 7.18, 1.08], [0.25, 0.43, 0.16]], "Nb": [[1.78, 2.74, 1.73], [4.38, 4.7, 4.69], [7.86, 2.55, 1.4], [4.83, 4.67, 2.03], [7.31, 5.31, 4.3], [4.13, 2.09, 6.07], [1.55, 0.71, 6.37], [1.13, 7.52, 7.75], [6.24, 2.66, 3.73], [1.95, 8.71, 5.35], [10.8, 3.3, 6.15], [2.22, 2.91, 8.35], [0.56, 7.18, 10.72]]}}, "density": {"method": "The volume that VASP's r²SCAN gave after the learned potential's quench.", "known_error": "Against 31 measured amorphous metals it was 3% high on average, and its root-mean-square error in a change was 9%.", "g_per_cm3": 10.5}}